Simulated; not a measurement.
{"material": "amorphous Nb₀.₆Si₀.₄O₂.₃ on 4H-SiC", "family": "amorphous insulators on GaN and silicon carbide", "design": {"channel": "4H-SiC", "host": "Nb", "guest": "Si", "share": 0.4, "nitrogen": 0}, "what": "one periodic stack of amorphous Nb₀.₆Si₀.₄O₂.₃ and 4H-SiC(0001), with two interfaces", "formula": "Nb18C120H24O81Si132", "method": "Quenched from the melt with the learned potential PET-MAD, and partly relaxed in r²SCAN with the channel's inner planes held. The barriers use this stack's line-up, HSE06 edges for the channel, and dielectric-dependent PBE0 edges for the vibrating glass. The channel is two mirrored halves, whose backs are capped with hydrogen and face each other across a gap.", "check_against_measurements": {"summary": "Barriers for holes were compared with 18 photoemission values from three groups, mostly of simple oxides on GaN. A change of insulator within one group's values was 0.63 eV off, against 1.03 eV for predicting no change, but among the metal oxides alone it was hardly better than predicting no change. Barriers for electrons failed the same check (1.6 eV off, no better than no change), and oxynitrides, the interface's own dipole and the other properties are unchecked.", "properties": {"barrier for holes": {"bar": "missed, with an error in a change of 0.63 eV, where 0.5 was allowed and predicting no change gives 1.03", "least_change_taken_as_resolved": "0.65 eV"}}, "failed": {"barrier for electrons": "an error in a change of 1.63 eV, against a bar of 0.50 and 1.60 for predicting no change"}}, "known_limit": "Against 12 measured cases on GaN and SiC, ten of this method's conduction edges were within about 0.8 eV, as often high as low. MgO's was about 3 eV too low, and that of an oxide of Al and Ti 1.5 eV too high. So a change in the barrier for electrons between insulators was no better than predicting none.", "caveats": ["By our own rule, a cell is partly crystallised if its cations' strongest Bragg peak is over half a perfect crystal's. Glassy ones have 0.15 to 0.4 of it, and some lie between.", "The hybrid's gaps of these glasses can miss those of real films by about 2 eV either way. Silica's is 9.9 eV against a measured 8.9 (Afanas'ev and Stesmans, 2000), and MgO's barriers on GaN are 2.3 eV for holes and 0.1 for electrons, against a measured 1.2 and 2.8 (Supardan and colleagues, 2019)."], "quench_ps": 13.8, "partly_crystallised": false, "strongest_bragg_peak_of_the_cations": 0.22, "barriers_ev": {"electrons": 0.063, "holes": 2.938}, "r2scan_gap_at_one_k_point_ev": 1.852, "largest_force_left_ev_angstrom": 0.097, "structure_from_learned_potential": {"lattice_angstrom": [[9.228, 5.328, 0.0], [-9.228, 5.328, 0.0], [0.0, 0.0, 46.627]], "sites_fractional": [["Si", 0.0023, 0.5067, 0.5875], ["Si", 0.1661, 0.835, 0.5872], ["Si", 0.0023, 0.0067, 0.5868], ["Si", 0.1707, 0.3359, 0.5867], ["Si", 0.335, 0.6662, 0.5876], ["Si", 0.3345, 0.1698, 0.5856], ["Si", 0.4996, 0.5007, 0.587], ["Si", 0.6785, 0.8475, 0.591], ["Si", 0.501, 0.9988, 0.5904], ["Si", 0.6646, 0.3365, 0.5887], ["Si", 0.8367, 0.6699, 0.5877], ["Si", 0.8355, 0.1723, 0.5863], ["C", 0.17, 0.6704, 0.5737], ["C", 0.3356, 0.001, 0.5754], ["C", 0.1675, 0.169, 0.5727], ["C", 0.335, 0.5022, 0.573], ["C", 0.5051, 0.8355, 0.5762], ["C", 0.5017, 0.3363, 0.5729], ["C", 0.6692, 0.6728, 0.5769], ["C", 0.836, 0.0054, 0.5731], ["C", 0.665, 0.1681, 0.5754], ["C", 0.8332, 0.5015, 0.5741], ["C", 0.0012, 0.8379, 0.5738], ["C", 0.004, 0.3398, 0.5748], ["Si", 0.1672, 0.6671, 0.5336], ["Si", 0.3341, 0.9998, 0.5341], ["Si", 0.1665, 0.1669, 0.533], ["Si", 0.3335, 0.5002, 0.5333], ["Si", 0.5016, 0.8341, 0.5347], ["Si", 0.5006, 0.334, 0.5333], ["Si", 0.6671, 0.6684, 0.5347], ["Si", 0.8332, 0.0002, 0.5334], ["Si", 0.6655, 0.1665, 0.5344], ["Si", 0.833, 0.5, 0.5339], ["Si", 0.0001, 0.8341, 0.5336], ["Si", 0.0009, 0.3348, 0.5338], ["C", 0.1667, 0.5, 0.5204], ["C", 0.3333, 0.8333, 0.5204], ["C", 0.1667, 1.0, 0.5204], ["C", 0.3333, 0.3333, 0.5204], ["C", 0.5, 0.6667, 0.5204], ["C", 0.5, 0.1667, 0.5204], ["C", 0.6667, 0.5, 0.5204], ["C", 0.8333, 0.8333, 0.5204], ["C", 0.6667, 1.0, 0.5204], ["C", 0.8333, 0.3333, 0.5204], ["C", 0.0, 0.6667, 0.5204], ["C", 0.0, 0.1667, 0.5204], ["Si", 0.1667, 0.5, 0.4797], ["Si", 0.3333, 0.8333, 0.4797], ["Si", 0.1667, 1.0, 0.4797], ["Si", 0.3333, 0.3333, 0.4797], ["Si", 0.5, 0.6667, 0.4797], ["Si", 0.5, 0.1667, 0.4797], ["Si", 0.6667, 0.5, 0.4797], ["Si", 0.8333, 0.8333, 0.4797], ["Si", 0.6667, 1.0, 0.4797], ["Si", 0.8333, 0.3333, 0.4797], ["Si", 0.0, 0.6667, 0.4797], ["Si", 0.0, 0.1667, 0.4797], ["C", 0.1667, 0.6667, 0.4662], ["C", 0.3333, 0.0, 0.4662], ["C", 0.1667, 0.1667, 0.4662], ["C", 0.3333, 0.5, 0.4662], ["C", 0.5, 0.8333, 0.4662], ["C", 0.5, 0.3333, 0.4662], ["C", 0.6667, 0.6667, 0.4662], ["C", 0.8333, 0.0, 0.4662], ["C", 0.6667, 0.1667, 0.4662], ["C", 0.8333, 0.5, 0.4662], ["C", 0.0, 0.8333, 0.4662], ["C", 0.0, 0.3333, 0.4662], ["Si", 0.1667, 0.6667, 0.4257], ["Si", 0.3333, 0.0, 0.4257], ["Si", 0.1667, 0.1667, 0.4257], ["Si", 0.3333, 0.5, 0.4257], ["Si", 0.5, 0.8333, 0.4257], ["Si", 0.5, 0.3333, 0.4257], ["Si", 0.6667, 0.6667, 0.4257], ["Si", 0.8333, 0.0, 0.4257], ["Si", 0.6667, 0.1667, 0.4257], ["Si", 0.8333, 0.5, 0.4257], ["Si", 0.0, 0.8333, 0.4257], ["Si", 0.0, 0.3333, 0.4257], ["C", 1.0, 0.5, 0.4124], ["C", 0.1667, 0.8333, 0.4124], ["C", 0.0, 0.0, 0.4124], ["C", 0.1667, 0.3333, 0.4124], ["C", 0.3333, 0.6667, 0.4124], ["C", 0.3333, 0.1667, 0.4124], ["C", 0.5, 0.5, 0.4124], ["C", 0.6667, 0.8333, 0.4124], ["C", 0.5, 1.0, 0.4124], ["C", 0.6667, 0.3333, 0.4124], ["C", 0.8333, 0.6667, 0.4124], ["C", 0.8333, 0.1667, 0.4124], ["Si", 1.0, 0.5, 0.3717], ["Si", 0.1667, 0.8333, 0.3717], ["Si", 0.0, 0.0, 0.3717], ["Si", 0.1667, 0.3333, 0.3717], ["Si", 0.3333, 0.6667, 0.3717], ["Si", 0.3333, 0.1667, 0.3717], ["Si", 0.5, 0.5, 0.3717], ["Si", 0.6667, 0.8333, 0.3717], ["Si", 0.5, 1.0, 0.3717], ["Si", 0.6667, 0.3333, 0.3717], ["Si", 0.8333, 0.6667, 0.3717], ["Si", 0.8333, 0.1667, 0.3717], ["C", 0.1667, 0.6667, 0.3582], ["C", 0.3333, 0.0, 0.3582], ["C", 0.1667, 0.1667, 0.3582], ["C", 0.3333, 0.5, 0.3582], ["C", 0.5, 0.8333, 0.3582], ["C", 0.5, 0.3333, 0.3582], ["C", 0.6667, 0.6667, 0.3582], ["C", 0.8333, 0.0, 0.3582], ["C", 0.6667, 0.1667, 0.3582], ["C", 0.8333, 0.5, 0.3582], ["C", 0.0, 0.8333, 0.3582], ["C", 0.0, 0.3333, 0.3582], ["H", 0.1667, 0.6667, 0.3353], ["H", 0.3333, 0.0, 0.3353], ["H", 0.1667, 0.1667, 0.3353], ["H", 0.3333, 0.5, 0.3353], ["H", 0.5, 0.8333, 0.3353], ["H", 0.5, 0.3333, 0.3353], ["H", 0.6667, 0.6667, 0.3353], ["H", 0.8333, 0.0, 0.3353], ["H", 0.6667, 0.1667, 0.3353], ["H", 0.8333, 0.5, 0.3353], ["H", 0.0, 0.8333, 0.3353], ["H", 0.0, 0.3333, 0.3353], ["Si", 0.9951, 0.491, 0.9973], ["Si", 0.1641, 0.8328, 0.0006], ["Si", 0.998, 0.0046, 0.0011], ["Si", 0.1667, 0.3337, 0.0019], ["Si", 0.3298, 0.6665, 0.9998], ["Si", 0.3237, 0.1663, 0.9971], ["Si", 0.5032, 0.5051, 0.9981], ["Si", 0.6645, 0.8341, 0.0019], ["Si", 0.4949, 0.9995, 0.9999], ["Si", 0.6689, 0.3292, 0.996], ["Si", 0.8334, 0.6705, 0.0003], ["Si", 0.8295, 0.1619, 0.0027], ["C", 0.1611, 0.662, 0.0125], ["C", 0.3301, 0.0019, 0.0128], ["C", 0.1651, 0.1675, 0.0149], ["C", 0.3359, 0.5032, 0.0127], ["C", 0.4957, 0.8332, 0.0135], ["C", 0.4998, 0.3332, 0.0096], ["C", 0.666, 0.6666, 0.0142], ["C", 0.8306, 0.9977, 0.0152], ["C", 0.662, 0.1646, 0.0134], ["C", 0.832, 0.4994, 0.0112], ["C", 0.9995, 0.8358, 0.0132], ["C", 0.9978, 0.3316, 0.0142], ["Si", 0.1651, 0.6651, 0.0535], ["Si", 0.3329, 0.001, 0.0535], ["Si", 0.1668, 0.1666, 0.0544], ["Si", 0.3345, 0.501, 0.0537], ["Si", 0.4989, 0.8334, 0.054], ["Si", 0.5002, 0.3332, 0.0522], ["Si", 0.6663, 0.6659, 0.0542], ["Si", 0.8332, 0.9997, 0.0548], ["Si", 0.6652, 0.1665, 0.0538], ["Si", 0.833, 0.4994, 0.0528], ["Si", 0.0001, 0.8338, 0.0539], ["Si", 0.9998, 0.3336, 0.0542], ["C", 0.1667, 0.5, 0.0674], ["C", 0.3333, 0.8333, 0.0674], ["C", 0.1667, 1.0, 0.0674], ["C", 0.3333, 0.3333, 0.0674], ["C", 0.5, 0.6667, 0.0674], ["C", 0.5, 0.1667, 0.0674], ["C", 0.6667, 0.5, 0.0674], ["C", 0.8333, 0.8333, 0.0674], ["C", 0.6667, 1.0, 0.0674], ["C", 0.8333, 0.3333, 0.0674], ["C", 0.0, 0.6667, 0.0674], ["C", 0.0, 0.1667, 0.0674], ["Si", 0.1667, 0.5, 0.108], ["Si", 0.3333, 0.8333, 0.108], ["Si", 0.1667, 1.0, 0.108], ["Si", 0.3333, 0.3333, 0.108], ["Si", 0.5, 0.6667, 0.108], ["Si", 0.5, 0.1667, 0.108], ["Si", 0.6667, 0.5, 0.108], ["Si", 0.8333, 0.8333, 0.108], ["Si", 0.6667, 1.0, 0.108], ["Si", 0.8333, 0.3333, 0.108], ["Si", 0.0, 0.6667, 0.108], ["Si", 0.0, 0.1667, 0.108], ["C", 0.1667, 0.6667, 0.1215], ["C", 0.3333, 0.0, 0.1215], ["C", 0.1667, 0.1667, 0.1215], ["C", 0.3333, 0.5, 0.1215], ["C", 0.5, 0.8333, 0.1215], ["C", 0.5, 0.3333, 0.1215], ["C", 0.6667, 0.6667, 0.1215], ["C", 0.8333, 0.0, 0.1215], ["C", 0.6667, 0.1667, 0.1215], ["C", 0.8333, 0.5, 0.1215], ["C", 0.0, 0.8333, 0.1215], ["C", 0.0, 0.3333, 0.1215], ["Si", 0.1667, 0.6667, 0.162], ["Si", 0.3333, 0.0, 0.162], ["Si", 0.1667, 0.1667, 0.162], ["Si", 0.3333, 0.5, 0.162], ["Si", 0.5, 0.8333, 0.162], ["Si", 0.5, 0.3333, 0.162], ["Si", 0.6667, 0.6667, 0.162], ["Si", 0.8333, 0.0, 0.162], ["Si", 0.6667, 0.1667, 0.162], ["Si", 0.8333, 0.5, 0.162], ["Si", 0.0, 0.8333, 0.162], ["Si", 0.0, 0.3333, 0.162], ["C", 1.0, 0.5, 0.1754], ["C", 0.1667, 0.8333, 0.1754], ["C", 0.0, 0.0, 0.1754], ["C", 0.1667, 0.3333, 0.1754], ["C", 0.3333, 0.6667, 0.1754], ["C", 0.3333, 0.1667, 0.1754], ["C", 0.5, 0.5, 0.1754], ["C", 0.6667, 0.8333, 0.1754], ["C", 0.5, 1.0, 0.1754], ["C", 0.6667, 0.3333, 0.1754], ["C", 0.8333, 0.6667, 0.1754], ["C", 0.8333, 0.1667, 0.1754], ["Si", 1.0, 0.5, 0.216], ["Si", 0.1667, 0.8333, 0.216], ["Si", 0.0, 0.0, 0.216], ["Si", 0.1667, 0.3333, 0.216], ["Si", 0.3333, 0.6667, 0.216], ["Si", 0.3333, 0.1667, 0.216], ["Si", 0.5, 0.5, 0.216], ["Si", 0.6667, 0.8333, 0.216], ["Si", 0.5, 1.0, 0.216], ["Si", 0.6667, 0.3333, 0.216], ["Si", 0.8333, 0.6667, 0.216], ["Si", 0.8333, 0.1667, 0.216], ["C", 0.1667, 0.6667, 0.2295], ["C", 0.3333, 0.0, 0.2295], ["C", 0.1667, 0.1667, 0.2295], ["C", 0.3333, 0.5, 0.2295], ["C", 0.5, 0.8333, 0.2295], ["C", 0.5, 0.3333, 0.2295], ["C", 0.6667, 0.6667, 0.2295], ["C", 0.8333, 0.0, 0.2295], ["C", 0.6667, 0.1667, 0.2295], ["C", 0.8333, 0.5, 0.2295], ["C", 0.0, 0.8333, 0.2295], ["C", 0.0, 0.3333, 0.2295], ["H", 0.1667, 0.6667, 0.2525], ["H", 0.3333, 0.0, 0.2525], ["H", 0.1667, 0.1667, 0.2525], ["H", 0.3333, 0.5, 0.2525], ["H", 0.5, 0.8333, 0.2525], ["H", 0.5, 0.3333, 0.2525], ["H", 0.6667, 0.6667, 0.2525], ["H", 0.8333, 0.0, 0.2525], ["H", 0.6667, 0.1667, 0.2525], ["H", 0.8333, 0.5, 0.2525], ["H", 0.0, 0.8333, 0.2525], ["H", 0.0, 0.3333, 0.2525], ["Nb", 0.5672, 0.4879, 0.7572], ["O", 0.8598, 0.6739, 0.6225], ["O", 0.762, 0.4491, 0.8407], ["O", 0.1439, 0.8166, 0.6221], ["O", 0.0431, 0.7294, 0.8185], ["Nb", 0.5489, 0.9774, 0.7249], ["Si", 0.2155, 0.7907, 0.8155], ["O", 0.9801, 0.4536, 0.9626], ["O", 0.8235, 0.4008, 0.9035], ["O", 0.5514, 0.4022, 0.8773], ["O", 0.0794, 0.0011, 0.9155], ["O", 0.7113, 0.702, 0.8383], ["Si", 0.6664, 0.3429, 0.8151], ["O", 0.2009, 0.8148, 0.9097], ["O", 0.3942, 0.797, 0.7394], ["O", 0.0732, 0.0103, 0.7556], ["Si", 0.3342, 0.3278, 0.6339], ["O", 0.1148, 0.4279, 0.6699], ["O", 0.7062, 0.8415, 0.914], ["O", 0.5685, 0.9751, 0.6841], ["O", 0.4517, 0.1201, 0.6645], ["O", 0.9603, 0.8295, 0.7119], ["O", 0.6523, 0.3388, 0.6231], ["O", 0.1731, 0.3332, 0.9673], ["O", 0.378, 0.5722, 0.8814], ["Nb", 0.6196, 0.3197, 0.6653], ["O", 0.4195, 0.6249, 0.6795], ["O", 0.706, 0.1036, 0.9154], ["O", 0.9982, 0.2431, 0.9249], ["O", 0.6856, 0.9574, 0.8004], ["O", 0.534, 0.3216, 0.7037], ["Nb", 0.1, 0.8933, 0.8888], ["Si", 0.976, 0.4259, 0.7349], ["Si", 0.869, 0.0481, 0.6369], ["O", 0.9522, 0.299, 0.7133], ["Nb", 0.4268, 0.7504, 0.8634], ["O", 0.9275, 0.1214, 0.6683], ["Si", 0.6368, 0.9403, 0.9047], ["O", 0.8323, 0.6949, 0.9649], ["O", 0.7149, 0.5412, 0.6733], ["Nb", 0.3739, 0.3884, 0.88], ["O", 0.4966, 0.9796, 0.6252], ["Nb", 0.8567, 0.6293, 0.6999], ["O", 0.5425, 0.6309, 0.7755], ["O", 0.2879, 0.1606, 0.9631], ["Nb", 0.6861, 0.6957, 0.9424], ["O", 0.5265, 0.5388, 0.9624], ["O", 0.142, 0.5573, 0.7399], ["Nb", 0.8067, 0.153, 0.7813], ["Nb", 0.2771, 0.6195, 0.662], ["Nb", 0.2999, 0.1276, 0.8269], ["O", 0.4705, 0.9825, 0.964], ["Nb", 0.9186, 0.8, 0.8318], ["O", 0.2735, 0.2768, 0.8491], ["Si", 0.1052, 0.9225, 0.7311], ["O", 0.9018, 0.3431, 0.7644], ["O", 0.8922, 0.5065, 0.7223], ["O", 0.721, 0.2302, 0.8064], ["O", 0.6511, 0.4236, 0.7859], ["Nb", 0.77, 0.5064, 0.882], ["O", 0.3287, 0.1847, 0.6201], ["Si", 0.0018, 0.6743, 0.6359], ["O", 0.0064, 0.5331, 0.6225], ["Si", 0.2321, 0.7204, 0.7532], ["O", 0.8212, 0.1539, 0.9681], ["Si", 0.0339, 0.2719, 0.6868], ["O", 0.9635, 0.9217, 0.8624], ["O", 0.6645, 0.8318, 0.9672], ["O", 0.9427, 0.6877, 0.8734], ["O", 0.2699, 0.7608, 0.8466], ["O", 0.385, 0.3627, 0.7415], ["O", 0.6986, 0.5949, 0.7307], ["O", 0.4579, 0.8387, 0.9108], ["O", 0.8459, 0.1713, 0.621], ["O", 0.4997, 0.2442, 0.8259], ["O", 0.9957, 0.0264, 0.9664], ["O", 0.3063, 0.964, 0.8103], ["O", 0.7168, 0.5974, 0.9115], ["O", 0.1741, 0.8291, 0.9654], ["O", 0.4753, 0.475, 0.6215], ["O", 0.242, 0.713, 0.788], ["O", 0.1539, 0.246, 0.7027], ["O", 0.9955, 0.0238, 0.6218], ["Nb", 0.6503, 0.7698, 0.8049], ["O", 0.3578, 0.3229, 0.6672], ["O", 0.2832, 0.2889, 0.912], ["Si", 0.093, 0.0914, 0.7856], ["O", 0.6107, 0.9195, 0.869], ["O", 0.3112, 0.8155, 0.6666], ["O", 0.2367, 0.0432, 0.7115], ["O", 0.8375, 0.8134, 0.7937], ["O", 0.7201, 0.8928, 0.6258], ["Nb", 0.3339, 0.2463, 0.7062], ["Nb", 0.125, 0.1792, 0.941], ["O", 0.983, 0.1553, 0.787], ["O", 0.0744, 0.9969, 0.8145], ["O", 0.7264, 0.0536, 0.7469], ["Nb", 0.3227, 0.8293, 0.9424], ["O", 0.6935, 0.313, 0.9617], ["O", 0.1921, 0.3327, 0.6217], ["O", 0.3224, 0.6788, 0.9637], ["O", 0.4949, 0.097, 0.7347], ["O", 0.472, 0.7043, 0.8291], ["O", 0.3278, 0.6477, 0.6222], ["Nb", 0.8419, 0.2811, 0.9384], ["O", 0.2471, 0.0183, 0.8637], ["Si", 0.4541, 0.9725, 0.6594], ["O", 0.0029, 0.6702, 0.6701], ["O", 0.1524, 0.8115, 0.7447], ["O", 0.7593, 0.2937, 0.6745], ["O", 0.2633, 0.2075, 0.7922]]}, "structure_after_r2scan": {"lattice_angstrom": [[9.228, 5.328, 0.0], [-9.228, 5.328, 0.0], [0.0, 0.0, 46.627]], "sites_fractional": [["Si", 0.0028, 0.505, 0.5872], ["Si", 0.1651, 0.8337, 0.5873], ["Si", 0.0012, 0.0046, 0.5869], ["Si", 0.1738, 0.3352, 0.5882], ["Si", 0.3335, 0.6651, 0.5874], ["Si", 0.3351, 0.1693, 0.5865], ["Si", 0.5016, 0.5014, 0.5868], ["Si", 0.6759, 0.8442, 0.5903], ["Si", 0.4993, 0.9979, 0.5907], ["Si", 0.6654, 0.3344, 0.5889], ["Si", 0.8361, 0.6686, 0.5878], ["Si", 0.8354, 0.1706, 0.5866], ["C", 0.1695, 0.6696, 0.5736], ["C", 0.3348, 0.0004, 0.5758], ["C", 0.1681, 0.168, 0.5736], ["C", 0.3354, 0.5015, 0.5735], ["C", 0.5034, 0.8347, 0.5764], ["C", 0.5026, 0.3354, 0.5734], ["C", 0.6697, 0.672, 0.5765], ["C", 0.8354, 0.0041, 0.5731], ["C", 0.6649, 0.1667, 0.5757], ["C", 0.833, 0.5, 0.5745], ["C", 0.0004, 0.8366, 0.574], ["C", 0.0055, 0.3381, 0.5756], ["Si", 0.1672, 0.6671, 0.5336], ["Si", 0.3338, 0.9998, 0.5343], ["Si", 0.1666, 0.1669, 0.5335], ["Si", 0.3332, 0.4998, 0.5335], ["Si", 0.5012, 0.8339, 0.5347], ["Si", 0.5008, 0.3336, 0.5335], ["Si", 0.6673, 0.6681, 0.5345], ["Si", 0.8331, 0.0, 0.5334], ["Si", 0.6654, 0.1661, 0.5344], ["Si", 0.8327, 0.4995, 0.5339], ["Si", 0.9999, 0.834, 0.5337], ["Si", 0.0017, 0.3345, 0.5341], ["C", 0.1667, 0.5, 0.5204], ["C", 0.3333, 0.8333, 0.5204], ["C", 0.1667, 1.0, 0.5204], ["C", 0.3333, 0.3333, 0.5204], ["C", 0.5, 0.6667, 0.5204], ["C", 0.5, 0.1667, 0.5204], ["C", 0.6667, 0.5, 0.5204], ["C", 0.8333, 0.8333, 0.5204], ["C", 0.6667, 1.0, 0.5204], ["C", 0.8333, 0.3333, 0.5204], ["C", 0.0, 0.6667, 0.5204], ["C", 0.0, 0.1667, 0.5204], ["Si", 0.1667, 0.5, 0.4797], ["Si", 0.3333, 0.8333, 0.4797], ["Si", 0.1667, 1.0, 0.4797], ["Si", 0.3333, 0.3333, 0.4797], ["Si", 0.5, 0.6667, 0.4797], ["Si", 0.5, 0.1667, 0.4797], ["Si", 0.6667, 0.5, 0.4797], ["Si", 0.8333, 0.8333, 0.4797], ["Si", 0.6667, 1.0, 0.4797], ["Si", 0.8333, 0.3333, 0.4797], ["Si", 0.0, 0.6667, 0.4797], ["Si", 0.0, 0.1667, 0.4797], ["C", 0.1667, 0.6667, 0.4662], ["C", 0.3333, 0.0, 0.4662], ["C", 0.1667, 0.1667, 0.4662], ["C", 0.3333, 0.5, 0.4662], ["C", 0.5, 0.8333, 0.4662], ["C", 0.5, 0.3333, 0.4662], ["C", 0.6667, 0.6667, 0.4662], ["C", 0.8333, 0.0, 0.4662], ["C", 0.6667, 0.1667, 0.4662], ["C", 0.8333, 0.5, 0.4662], ["C", 0.0, 0.8333, 0.4662], ["C", 0.0, 0.3333, 0.4662], ["Si", 0.1667, 0.6667, 0.4257], ["Si", 0.3333, 0.0, 0.4257], ["Si", 0.1667, 0.1667, 0.4257], ["Si", 0.3333, 0.5, 0.4257], ["Si", 0.5, 0.8333, 0.4257], ["Si", 0.5, 0.3333, 0.4257], ["Si", 0.6667, 0.6667, 0.4257], ["Si", 0.8333, 0.0, 0.4257], ["Si", 0.6667, 0.1667, 0.4257], ["Si", 0.8333, 0.5, 0.4257], ["Si", 0.0, 0.8333, 0.4257], ["Si", 0.0, 0.3333, 0.4257], ["C", 1.0, 0.5, 0.4124], ["C", 0.1667, 0.8333, 0.4124], ["C", 0.0, 0.0, 0.4124], ["C", 0.1667, 0.3333, 0.4124], ["C", 0.3333, 0.6667, 0.4124], ["C", 0.3333, 0.1667, 0.4124], ["C", 0.5, 0.5, 0.4124], ["C", 0.6667, 0.8333, 0.4124], ["C", 0.5, 1.0, 0.4124], ["C", 0.6667, 0.3333, 0.4124], ["C", 0.8333, 0.6667, 0.4124], ["C", 0.8333, 0.1667, 0.4124], ["Si", 1.0, 0.5, 0.3717], ["Si", 0.1667, 0.8333, 0.3717], ["Si", 0.0, 0.0, 0.3717], ["Si", 0.1667, 0.3333, 0.3717], ["Si", 0.3333, 0.6667, 0.3717], ["Si", 0.3333, 0.1667, 0.3717], ["Si", 0.5, 0.5, 0.3717], ["Si", 0.6667, 0.8333, 0.3717], ["Si", 0.5, 1.0, 0.3717], ["Si", 0.6667, 0.3333, 0.3717], ["Si", 0.8333, 0.6667, 0.3717], ["Si", 0.8333, 0.1667, 0.3717], ["C", 0.1667, 0.6667, 0.3582], ["C", 0.3333, 0.0, 0.3582], ["C", 0.1667, 0.1667, 0.3582], ["C", 0.3333, 0.5, 0.3582], ["C", 0.5, 0.8333, 0.3582], ["C", 0.5, 0.3333, 0.3582], ["C", 0.6667, 0.6667, 0.3582], ["C", 0.8333, 0.0, 0.3582], ["C", 0.6667, 0.1667, 0.3582], ["C", 0.8333, 0.5, 0.3582], ["C", 0.0, 0.8333, 0.3582], ["C", 0.0, 0.3333, 0.3582], ["H", 0.1667, 0.6667, 0.3353], ["H", 0.3333, 0.0, 0.3353], ["H", 0.1667, 0.1667, 0.3353], ["H", 0.3333, 0.5, 0.3353], ["H", 0.5, 0.8333, 0.3353], ["H", 0.5, 0.3333, 0.3353], ["H", 0.6667, 0.6667, 0.3353], ["H", 0.8333, 0.0, 0.3353], ["H", 0.6667, 0.1667, 0.3353], ["H", 0.8333, 0.5, 0.3353], ["H", 0.0, 0.8333, 0.3353], ["H", 0.0, 0.3333, 0.3353], ["Si", 0.9948, 0.4888, 0.9976], ["Si", 0.1643, 0.8308, 0.0005], ["Si", 0.9977, 0.0027, 0.0012], ["Si", 0.1667, 0.3318, 0.0018], ["Si", 0.3296, 0.6644, 0.0001], ["Si", 0.3234, 0.1639, 0.9975], ["Si", 0.5027, 0.5021, 0.9982], ["Si", 0.6646, 0.8306, 0.0015], ["Si", 0.4945, 0.9968, 0.9999], ["Si", 0.6684, 0.3268, 0.9964], ["Si", 0.833, 0.6682, 0.0001], ["Si", 0.8289, 0.1593, 0.0028], ["C", 0.1608, 0.6601, 0.0126], ["C", 0.3302, 0.0, 0.0129], ["C", 0.1647, 0.1658, 0.015], ["C", 0.3356, 0.5012, 0.0127], ["C", 0.4965, 0.8313, 0.0133], ["C", 0.4994, 0.3307, 0.0096], ["C", 0.6658, 0.6641, 0.0142], ["C", 0.8298, 0.9951, 0.0151], ["C", 0.6617, 0.1625, 0.0135], ["C", 0.8318, 0.4977, 0.0112], ["C", 0.9994, 0.8339, 0.013], ["C", 0.9977, 0.3293, 0.0141], ["Si", 0.165, 0.6647, 0.0535], ["Si", 0.3329, 0.0006, 0.0535], ["Si", 0.1665, 0.1662, 0.0544], ["Si", 0.3345, 0.5007, 0.0537], ["Si", 0.4992, 0.8331, 0.0539], ["Si", 0.5002, 0.3328, 0.0523], ["Si", 0.6663, 0.6656, 0.0541], ["Si", 0.8329, 0.999, 0.0547], ["Si", 0.6649, 0.166, 0.0539], ["Si", 0.8329, 0.4992, 0.0529], ["Si", 0.0, 0.8336, 0.0538], ["Si", 0.9997, 0.333, 0.0542], ["C", 0.1667, 0.5, 0.0674], ["C", 0.3333, 0.8333, 0.0674], ["C", 0.1667, 1.0, 0.0674], ["C", 0.3333, 0.3333, 0.0674], ["C", 0.5, 0.6667, 0.0674], ["C", 0.5, 0.1667, 0.0674], ["C", 0.6667, 0.5, 0.0674], ["C", 0.8333, 0.8333, 0.0674], ["C", 0.6667, 1.0, 0.0674], ["C", 0.8333, 0.3333, 0.0674], ["C", 0.0, 0.6667, 0.0674], ["C", 0.0, 0.1667, 0.0674], ["Si", 0.1667, 0.5, 0.108], ["Si", 0.3333, 0.8333, 0.108], ["Si", 0.1667, 1.0, 0.108], ["Si", 0.3333, 0.3333, 0.108], ["Si", 0.5, 0.6667, 0.108], ["Si", 0.5, 0.1667, 0.108], ["Si", 0.6667, 0.5, 0.108], ["Si", 0.8333, 0.8333, 0.108], ["Si", 0.6667, 1.0, 0.108], ["Si", 0.8333, 0.3333, 0.108], ["Si", 0.0, 0.6667, 0.108], ["Si", 0.0, 0.1667, 0.108], ["C", 0.1667, 0.6667, 0.1215], ["C", 0.3333, 0.0, 0.1215], ["C", 0.1667, 0.1667, 0.1215], ["C", 0.3333, 0.5, 0.1215], ["C", 0.5, 0.8333, 0.1215], ["C", 0.5, 0.3333, 0.1215], ["C", 0.6667, 0.6667, 0.1215], ["C", 0.8333, 0.0, 0.1215], ["C", 0.6667, 0.1667, 0.1215], ["C", 0.8333, 0.5, 0.1215], ["C", 0.0, 0.8333, 0.1215], ["C", 0.0, 0.3333, 0.1215], ["Si", 0.1667, 0.6667, 0.162], ["Si", 0.3333, 0.0, 0.162], ["Si", 0.1667, 0.1667, 0.162], ["Si", 0.3333, 0.5, 0.162], ["Si", 0.5, 0.8333, 0.162], ["Si", 0.5, 0.3333, 0.162], ["Si", 0.6667, 0.6667, 0.162], ["Si", 0.8333, 0.0, 0.162], ["Si", 0.6667, 0.1667, 0.162], ["Si", 0.8333, 0.5, 0.162], ["Si", 0.0, 0.8333, 0.162], ["Si", 0.0, 0.3333, 0.162], ["C", 1.0, 0.5, 0.1754], ["C", 0.1667, 0.8333, 0.1754], ["C", 0.0, 0.0, 0.1754], ["C", 0.1667, 0.3333, 0.1754], ["C", 0.3333, 0.6667, 0.1754], ["C", 0.3333, 0.1667, 0.1754], ["C", 0.5, 0.5, 0.1754], ["C", 0.6667, 0.8333, 0.1754], ["C", 0.5, 1.0, 0.1754], ["C", 0.6667, 0.3333, 0.1754], ["C", 0.8333, 0.6667, 0.1754], ["C", 0.8333, 0.1667, 0.1754], ["Si", 1.0, 0.5, 0.216], ["Si", 0.1667, 0.8333, 0.216], ["Si", 0.0, 0.0, 0.216], ["Si", 0.1667, 0.3333, 0.216], ["Si", 0.3333, 0.6667, 0.216], ["Si", 0.3333, 0.1667, 0.216], ["Si", 0.5, 0.5, 0.216], ["Si", 0.6667, 0.8333, 0.216], ["Si", 0.5, 1.0, 0.216], ["Si", 0.6667, 0.3333, 0.216], ["Si", 0.8333, 0.6667, 0.216], ["Si", 0.8333, 0.1667, 0.216], ["C", 0.1667, 0.6667, 0.2295], ["C", 0.3333, 0.0, 0.2295], ["C", 0.1667, 0.1667, 0.2295], ["C", 0.3333, 0.5, 0.2295], ["C", 0.5, 0.8333, 0.2295], ["C", 0.5, 0.3333, 0.2295], ["C", 0.6667, 0.6667, 0.2295], ["C", 0.8333, 0.0, 0.2295], ["C", 0.6667, 0.1667, 0.2295], ["C", 0.8333, 0.5, 0.2295], ["C", 0.0, 0.8333, 0.2295], ["C", 0.0, 0.3333, 0.2295], ["H", 0.1667, 0.6667, 0.2525], ["H", 0.3333, 0.0, 0.2525], ["H", 0.1667, 0.1667, 0.2525], ["H", 0.3333, 0.5, 0.2525], ["H", 0.5, 0.8333, 0.2525], ["H", 0.5, 0.3333, 0.2525], ["H", 0.6667, 0.6667, 0.2525], ["H", 0.8333, 0.0, 0.2525], ["H", 0.6667, 0.1667, 0.2525], ["H", 0.8333, 0.5, 0.2525], ["H", 0.0, 0.8333, 0.2525], ["H", 0.0, 0.3333, 0.2525], ["Nb", 0.5694, 0.4293, 0.7503], ["O", 0.8567, 0.669, 0.623], ["O", 0.7596, 0.42, 0.8386], ["O", 0.1408, 0.8137, 0.6223], ["O", 0.0503, 0.71, 0.8183], ["Nb", 0.5478, 0.945, 0.7233], ["Si", 0.2229, 0.7745, 0.8153], ["O", 0.9791, 0.4489, 0.9628], ["O", 0.824, 0.3915, 0.9033], ["O", 0.5506, 0.3784, 0.8778], ["O", 0.0833, 0.9961, 0.9155], ["O", 0.711, 0.6608, 0.8372], ["Si", 0.6636, 0.3083, 0.8135], ["O", 0.1943, 0.8012, 0.9101], ["O", 0.3997, 0.7625, 0.7386], ["O", 0.0669, 0.9685, 0.7582], ["Si", 0.3514, 0.3349, 0.6353], ["O", 0.0895, 0.4119, 0.669], ["O", 0.7051, 0.8337, 0.9138], ["O", 0.5678, 0.9594, 0.6823], ["O", 0.4504, 0.1148, 0.6691], ["O", 0.971, 0.8081, 0.7124], ["O", 0.6555, 0.3323, 0.6242], ["O", 0.1773, 0.3319, 0.9672], ["O", 0.3923, 0.5641, 0.8818], ["Nb", 0.6219, 0.3142, 0.6653], ["O", 0.3847, 0.6007, 0.6784], ["O", 0.706, 0.0982, 0.9156], ["O", 0.9982, 0.2383, 0.926], ["O", 0.6789, 0.9084, 0.7952], ["O", 0.5448, 0.3172, 0.7128], ["Nb", 0.0955, 0.8808, 0.8893], ["Si", 0.9805, 0.3964, 0.7368], ["Si", 0.8598, 0.0368, 0.6365], ["O", 0.9685, 0.2728, 0.7155], ["Nb", 0.4398, 0.7386, 0.8622], ["O", 0.9087, 0.1022, 0.6687], ["Si", 0.6364, 0.9344, 0.9049], ["O", 0.8307, 0.6875, 0.9646], ["O", 0.7162, 0.5255, 0.676], ["Nb", 0.3782, 0.3764, 0.8797], ["O", 0.4907, 0.9836, 0.6259], ["Nb", 0.8667, 0.6088, 0.7017], ["O", 0.5472, 0.5699, 0.7747], ["O", 0.2871, 0.157, 0.9635], ["Nb", 0.6844, 0.6855, 0.9417], ["O", 0.527, 0.5314, 0.9625], ["O", 0.1442, 0.5262, 0.7438], ["Nb", 0.7944, 0.1111, 0.7806], ["Nb", 0.2501, 0.6078, 0.6603], ["Nb", 0.2977, 0.1088, 0.8272], ["O", 0.4697, 0.9772, 0.9641], ["Nb", 0.919, 0.7713, 0.8325], ["O", 0.2768, 0.2632, 0.8492], ["Si", 0.1132, 0.8994, 0.7325], ["O", 0.8921, 0.307, 0.7647], ["O", 0.9073, 0.4842, 0.7221], ["O", 0.7097, 0.1854, 0.8067], ["O", 0.647, 0.3712, 0.7815], ["Nb", 0.7676, 0.49, 0.8804], ["O", 0.3374, 0.1879, 0.6213], ["Si", 0.9996, 0.6701, 0.6355], ["O", 0.0075, 0.5306, 0.6223], ["Si", 0.2408, 0.6944, 0.7537], ["O", 0.8174, 0.1468, 0.9682], ["Si", 0.0271, 0.2551, 0.6846], ["O", 0.9516, 0.8936, 0.8632], ["O", 0.6652, 0.8219, 0.9667], ["O", 0.9443, 0.6667, 0.8714], ["O", 0.2813, 0.7451, 0.8459], ["O", 0.3609, 0.3416, 0.7389], ["O", 0.7206, 0.5811, 0.7327], ["O", 0.4582, 0.8343, 0.9109], ["O", 0.8431, 0.1652, 0.6214], ["O", 0.4978, 0.2226, 0.8255], ["O", 0.9954, 0.0253, 0.9665], ["O", 0.3085, 0.9479, 0.8105], ["O", 0.7201, 0.5903, 0.9097], ["O", 0.1751, 0.8257, 0.9654], ["O", 0.4864, 0.4813, 0.6217], ["O", 0.2562, 0.6996, 0.7883], ["O", 0.159, 0.2261, 0.6934], ["O", 0.9906, 0.0182, 0.6221], ["Nb", 0.6469, 0.7188, 0.8017], ["O", 0.4028, 0.3358, 0.6678], ["O", 0.2835, 0.2821, 0.9116], ["Si", 0.0858, 0.0598, 0.7867], ["O", 0.6148, 0.9128, 0.869], ["O", 0.3045, 0.8114, 0.6675], ["O", 0.2396, 0.0336, 0.7146], ["O", 0.8405, 0.7794, 0.7938], ["O", 0.7127, 0.8842, 0.6255], ["Nb", 0.3318, 0.2329, 0.7055], ["Nb", 0.1263, 0.1761, 0.9412], ["O", 0.9728, 0.1198, 0.7874], ["O", 0.0714, 0.9733, 0.8165], ["O", 0.7265, 0.0259, 0.7442], ["Nb", 0.3226, 0.8235, 0.9426], ["O", 0.6935, 0.3094, 0.9619], ["O", 0.2048, 0.3356, 0.6237], ["O", 0.3223, 0.6745, 0.964], ["O", 0.4878, 0.057, 0.7349], ["O", 0.4869, 0.6855, 0.8289], ["O", 0.3215, 0.6466, 0.6222], ["Nb", 0.84, 0.2772, 0.9392], ["O", 0.2436, 0.0017, 0.864], ["Si", 0.4495, 0.9657, 0.6602], ["O", 0.0057, 0.6543, 0.6696], ["O", 0.1646, 0.7877, 0.7436], ["O", 0.7561, 0.2832, 0.6765], ["O", 0.2552, 0.1815, 0.7921]]}, "definitions": "The barrier for holes is the channel's valence edge less the insulator's, and that for electrons is the insulator's conduction edge less the channel's. By our own rule, the glass's valence edge passes over one filled level for every 20 anions, which in oxides usually puts it 0.2 to 0.7 eV under the highest, and with nitrogen can put it further. Its conduction edge passes over up to as many empty levels that are spread over fewer than ten atoms.", "run_times": ["r²SCAN and HSE06 on the channel's crystal (8 atoms): 8 s on 16 vCPUs (Intel Xeon).", "melt, quench and vibrations of the glass with PET-MAD, 6 runs (99 atoms): 994 to 1,351 s each on 4 vCPUs (Intel Xeon).", "r²SCAN relaxation of the glass in the DFT code, 6 runs (99 atoms): 236 to 1,451 s each on 16 vCPUs (AMD EPYC, Intel Xeon).", "levels of the glass in the DFT code, once with HSE06 and twice with dielectric-dependent PBE0, 6 runs (99 atoms): 234 to 504 s each on 16 vCPUs (AMD EPYC, Intel Xeon).", "melt and quench of the insulator on the channel with PET-MAD, 10 runs (279 atoms): 1,383 to 2,145 s each on 16 vCPUs (AMD EPYC).", "r²SCAN relaxation of the stack in the DFT code, 10 runs (375 atoms): 219 to 672 s each on 16 vCPUs (AMD EPYC, Intel Xeon)."]}